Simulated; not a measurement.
{"formula": "La5Sb3Br", "space_group": "P6_3/mcm", "property": "electron–phonon coupling and superconductivity", "method": {"name": "Harmonic phonons and their coupling to the electrons by linear response in PBEsol, with spin–orbit coupling, and then the isotropic Eliashberg equations, with an assumed μ* of 0.13, the conventional value (arXiv:cond-mat/9604124), which we take at the phonons' root mean square energy", "program": "dft", "known_error": "In our tests on 11 heavy superconductors it gave 0.4 to 3.4 times the measured transition temperatures, and typically 0.8 times."}, "notes": ["The mesh of phonons stands for a supercell 13 Å wide. The electrons' smearing of 0.4 eV, with which the phonons were calculated, can hide a weak charge-density wave. For the sums over the Fermi surface, the phonons and their coupling were interpolated onto a much denser mesh.", "A transition temperature of zero means that none was found down to 0.1 K.", "It's in PBEsol since we don't run r²SCAN's linear response with spin–orbit coupling."], "caution": "Some of these results are doubtful; see the notes after them.", "structure": {"cell": {"a": 9.639, "c": 6.756}, "sites": [["La", "4d", "1/3", "2/3", 0], ["La", "6g", 0.2756, 0, 0.25], ["Sb", "6g", 0.6181, 0, 0.25], ["Br", "2b", 0, 0, 0]], "relaxed_in": "r²SCAN+rVV10", "starting_structure": "a calculated one from the Materials Project"}, "values": {"electron_phonon_coupling_lambda": 0.26, "lambda_by_the_element_that_moves": {"La": 0.16, "Sb": 0.09, "Br": 0.02}, "three_lowest_branches_share_of_lambda_percent": 6, "most_strongly_coupled_share_of_the_zone_that_gives_half_of_lambda_percent": 41, "superconducting_temperature_K": 0.0, "superconducting_temperature_at_other_mu_star_K": {"0.10": 0, "0.16": 0}, "superconducting_temperature_anisotropic_K": 0.0, "sommerfeld_coefficient_with_phonon_enhancement_mJ_per_K2_per_mol_of_formula_units": 15, "states_of_both_spins_at_fermi_level_per_eV_per_atom": 0.55, "plasma_energy_eV": 2.3, "root_mean_square_fermi_speed_1e6_m_per_s": 0.33, "coupling_weighted_logarithmic_mean_phonon_energy_meV": 11, "coupling_weighted_root_mean_square_phonon_energy_meV": 12, "lambda_times_mean_square_phonon_energy_meV2": 39, "phonon_energy_below_which_half_of_lambda_lies_meV": 12, "highest_phonon_energy_meV": 23}, "ground_state": {"method": "r²SCAN+rVV10", "program": "dft", "energy_above_hull_meV_per_atom": 0, "magnetic_order": "none"}, "notes_on_the_results": {"notes": ["The values aren't for the structure given, but for the one to which it relaxes again in PBEsol without dispersion forces or spin–orbit coupling, where its volume is 3.5% smaller.", "The density of states is averaged over much less than 0.1 eV, and a mean over that range differs from it.", "With an eighth of the points on the mesh for the Fermi surface, λ comes out within 1%. The full mesh's density of states is within 3% of the converged one. The phonons' own mesh wasn't refined."]}, "run_times": {"this_property": ["PBEsol single point, 2 runs (18 atoms): 22 s (36 k-points) and 70 s (216 k-points) on 4 vCPUs (Intel Xeon).", "PBEsol relaxation (18 atoms, 96 k-points, 5 steps): 19 s on 16 vCPUs (Intel Xeon).", "PBEsol+SOC DFPT electron–phonon coupling with its ground state, Boltzmann resistivity and Eliashberg equations (18 atoms, 4×4×4 k-mesh, 2×2×2 q-mesh, 12×12×12 fine k- and q-mesh): 2.0 h on 60 vCPUs (Intel Xeon).", "Together these used 121 vCPU-hours."]}}